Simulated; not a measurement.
{"title": "Be dissolved in NiSi", "series": ["Be in silicides, between the sites", "Be in silicides, on a metal's site", "Be in silicides, on a non-metal's site", "Guests in NiSi, between the sites", "Guests in NiSi, on the Ni site", "Guests in NiSi, on the Si site"], "method": "Plane-wave PAW DFT in our DFT code, in a neutral periodic cell of the ideal crystal, of fixed size, at 0 K, with no zero-point energy or spin–orbit coupling. The learned potential PET-MAD-S 1.6 proposed starting structures, and gives none of the values. r²SCAN relaxed them with quicker settings: a 2×2×2 k-mesh, a smearing of 0.2 eV, coarser grids, larger cores for a host's late metals, and plane waves that fade out around 390 eV. r²SCAN's energies are single points at those structures, on a 6×6×6 mesh (interpolated from a coarser one) with that cutoff at 510 eV and a search for lower electronic and magnetic states, and are extrapolated from a smearing of 0.1 eV to none. PBEsol, RPBE and optB86b-vdW gave single points on the coarse mesh, with spin only where r²SCAN has moments and with those structures stretched to each one's own lattice, and take r²SCAN's correction for the mesh.", "definitions": "A solution energy is that of putting one guest atom in the crystal, and is positive where that costs energy. The guest comes from hexagonal close-packed Be. A removed host atom goes to a reservoir at either of two limits. Each is where the host meets that pure element (face-centred cubic Ni; diamond-cubic Si) or, if that comes first, where the other element's vacancies cost nothing. Each method has its own limits, which are named as in r²SCAN. These are outer bounds, which ignore antisites, the host's other compounds and any that the guest would form. A relaxation volume is by how much the defect would swell the crystal at a fixed shape (which the bulk modulus also assumes), from the cell's pressure. The strain energy is roughly what that swelling would take off the solution energy, and hasn't been taken off. A route's highest saddle includes the making of any vacancy, and so is its activation energy in equilibrium, along its easiest direction. Routes and sites that aren't listed aren't compared, and may be lower.", "known_errors": "These solution energies haven't been checked against measurements. Interstitials' barriers in compounds haven't been checked against measurements. In compounds, activation energies were on average 51% off the measured ones, and 9 of 10 were too high. That misses our mark for the values. In tests, a final mesh 1.6 times as dense moved 9 solution energies by 0.03 eV on average (0.9% of their size, and 0.06 eV at most). Cells of twice the size moved 15 solution energies by 0.05 eV on average (1.4% of their size, and 0.19 eV at most). VASP in our DFT code's place moved 9 solution energies by 0.01 eV on average (0.3% of their size, and 0.03 eV at most).", "host": {"name": "NiSi", "structure": "MnP type", "space_group": "Pnma (62)", "r²SCAN lattice constants, Å": [5.113, 3.343, 5.57], "r²SCAN bulk modulus, GPa": 182, "supercell": "96 sites, at least 11.14 Å from their images", "formation energy, eV per atom": {"r²SCAN": -0.47, "PBEsol": -0.59, "RPBE": -0.46, "optB86b-vdW": -0.49}, "r²SCAN mean Bader charges, e": {"Ni": -0.53, "Si": 0.53}, "r²SCAN chemical potentials, in eV from the pure elements'": {"Ni-rich": {"Ni": 0.0, "Si": -0.95}, "Si-rich": {"Ni": -0.95, "Si": 0.0}}}, "sites": {"on the Ni site": {"solution energy, eV": {"against pure Ni": {"r²SCAN": 2.0, "PBEsol": 1.95, "RPBE": 1.84, "optB86b-vdW": 1.9}, "Ni-rich": {"r²SCAN": 2.0, "PBEsol": 1.95, "RPBE": 1.84, "optB86b-vdW": 1.9}, "Si-rich": {"r²SCAN": 1.05, "PBEsol": 0.77, "RPBE": 0.92, "optB86b-vdW": 0.92}}, "agreement": "r²SCAN, PBEsol, RPBE and optB86b-vdW put its value against pure Ni from 1.84 to 2.00 eV, a spread of 8% of r²SCAN's value.", "in r²SCAN": {"guest's nearest atoms' distances, Å": {"Si": [2.3, 2.35, 2.36, 2.37, 2.42, 2.43], "Ni": [2.56, 2.62, 2.62, 2.65]}, "guest's Bader charge, e": 1.49, "guest's Bader volume, Å³": 2.6, "guest's moment, μB": 0.0, "relaxation volume, Å³": 0.4, "those distances in the perfect crystal, Å": {"Si": [2.26, 2.31, 2.31, 2.36, 2.39, 2.39], "Ni": [2.65, 2.65, 2.69, 2.69]}, "guest's distance from the site, Å": 0.05, "largest move of a host atom, Å": 0.07, "strain energy of the fixed cell, eV": 0.0, "atoms around the guest (x y z from it, Å)": "Si 1.74 0.00 1.50; Si 0.98 1.68 -1.33; Si 0.98 -1.68 -1.33; Si -0.82 0.00 -2.23; Si -1.61 -1.72 0.56; Si -1.61 1.73 0.56; Ni -2.47 0.00 -0.68; Ni 0.10 -1.64 2.04; Ni 0.10 1.64 2.04; Ni 2.55 0.00 -0.70; Ni 0.03 -3.33 -0.05; Ni 0.03 3.34 -0.04; Si -0.86 0.00 3.34"}}, "on the Si site": {"solution energy, eV": {"against pure Si": {"r²SCAN": 0.41, "PBEsol": 0.61, "RPBE": 0.35, "optB86b-vdW": 0.4}, "Ni-rich": {"r²SCAN": -0.54, "PBEsol": -0.57, "RPBE": -0.57, "optB86b-vdW": -0.58}, "Si-rich": {"r²SCAN": 0.41, "PBEsol": 0.61, "RPBE": 0.35, "optB86b-vdW": 0.4}}, "agreement": "r²SCAN, PBEsol, RPBE and optB86b-vdW put its value against pure Si from 0.35 to 0.61 eV, a spread of 63% of r²SCAN's value.", "in r²SCAN": {"guest's nearest atoms' distances, Å": {"Ni": [2.25, 2.32, 2.32, 2.36, 2.39, 2.39], "Si": [2.56, 2.56]}, "guest's Bader charge, e": 1.48, "guest's Bader volume, Å³": 2.8, "guest's moment, μB": 0.0, "relaxation volume, Å³": -4.4, "those distances in the perfect crystal, Å": {"Ni": [2.26, 2.31, 2.31, 2.36, 2.39, 2.39], "Si": [2.65, 2.65]}, "guest's distance from the site, Å": 0.02, "largest move of a host atom, Å": 0.08, "strain energy of the fixed cell, eV": 0.01, "atoms around the guest (x y z from it, Å)": "Ni -1.68 0.00 1.49; Ni 0.95 1.68 -1.29; Ni 0.96 -1.68 -1.29; Ni 0.86 0.00 2.20; Ni -1.61 1.66 -0.59; Ni -1.60 -1.67 -0.59; Si 1.76 1.63 0.89; Si 1.76 -1.64 0.89; Si 2.51 0.00 -1.84; Si -2.54 0.00 -1.83; Si -0.72 -1.66 2.74; Si -0.73 1.66 2.74; Si -0.73 -1.67 -2.77; Si -0.02 3.31 -0.02; Si -0.02 -3.31 -0.02; Si -0.74 1.67 -2.77; Ni 0.86 0.00 -3.38"}}, "added, as an interstitial": {"solution energy, eV": {"r²SCAN": 1.04, "PBEsol": 1.0, "RPBE": 0.96, "optB86b-vdW": 1.03}, "agreement": "r²SCAN, PBEsol, RPBE and optB86b-vdW put it from 0.96 to 1.04 eV, a spread of 8% of r²SCAN's value.", "in r²SCAN": {"form": "The guest lies off the sites, 1.92 Å from the nearest.", "guest's nearest atoms' distances, Å": {"Si": [2.13, 2.14, 2.15, 2.19], "Ni": [2.15, 2.28, 2.28, 2.29, 2.29, 2.42]}, "guest's Bader charge, e": 1.57, "guest's Bader volume, Å³": 1.7, "guest's moment, μB": 0.0, "relaxation volume, Å³": 8.2, "atoms around the guest (x y z from it, Å)": "Si -0.11 -1.84 -1.07; Si -0.12 1.85 -1.07; Ni 1.47 0.00 -1.57; Si 0.65 0.00 2.05; Si -2.19 0.00 0.03; Ni -1.02 -1.62 1.22; Ni -1.02 1.63 1.22; Ni 1.50 1.63 0.57; Ni 1.50 -1.63 0.57; Ni -1.08 0.00 -2.16; Si 3.16 0.00 -0.04", "strain energy of the fixed cell, eV": 0.03}}}, "compared": {"Ni-rich": {"lowest of these sites": {"r²SCAN": "Si site", "PBEsol": "Si site", "RPBE": "Si site", "optB86b-vdW": "Si site"}, "each route's highest saddle over the guest on its lowest site, eV": {"as an interstitial": {"r²SCAN": 3.22, "PBEsol": 3.2, "RPBE": 3.06, "optB86b-vdW": 3.2}, "by Si vacancies": {"r²SCAN": 1.75, "PBEsol": 2.09, "RPBE": 1.53, "optB86b-vdW": 1.82}}, "lowest of these routes": {"r²SCAN": "by Si vacancies", "PBEsol": "by Si vacancies", "RPBE": "by Si vacancies", "optB86b-vdW": "by Si vacancies"}}, "Si-rich": {"lowest of these sites": {"r²SCAN": "Si site", "PBEsol": "Si site", "RPBE": "Si site", "optB86b-vdW": "Si site"}, "each route's highest saddle over the guest on its lowest site, eV": {"as an interstitial": {"r²SCAN": 2.27, "PBEsol": 2.02, "RPBE": 2.13, "optB86b-vdW": 2.22}, "by Si vacancies": {"r²SCAN": 2.69, "PBEsol": 3.27, "RPBE": 2.46, "optB86b-vdW": 2.81}}, "lowest of these routes": {"r²SCAN": "as an interstitial", "PBEsol": "as an interstitial", "RPBE": "as an interstitial", "optB86b-vdW": "as an interstitial"}}}, "run_times": ["r²SCAN relaxation of the perfect supercell, in our DFT code (96 atoms): 26 s on 16 vCPUs (AMD EPYC).", "r²SCAN single points at the full cutoff, on the fine mesh with a search for lower electronic states, and on the coarse mesh, in our DFT code (96 atoms): 934 s on 16 vCPUs (AMD EPYC).", "single points in PBEsol, RPBE, optB86b-vdW, in our DFT code (96 atoms): 66 s on 8 vCPUs (AMD EPYC).", "relaxations of a reference crystal or molecule in each functional, in our DFT code, 8 runs (1 to 8 atoms): 6 to 66 s each on 8 vCPUs (AMD EPYC).", "a search for single sites' forms with the learned potential PET-MAD-S 1.6, which only proposes structures, 2 runs (96 atoms): 56 to 69 s each on 4 vCPUs (Intel Xeon).", "r²SCAN relaxations of one site, in our DFT code, 2 runs (96 atoms): 30 s each on 8 vCPUs (AMD EPYC).", "r²SCAN single points at the full cutoff, on the fine mesh with a search for lower electronic states, and on the coarse mesh, in our DFT code, 6 runs (96 to 97 atoms): 35 to 43 s each on one H100.", "single points in PBEsol, RPBE, optB86b-vdW, in our DFT code, 3 runs (96 to 97 atoms): 14 to 31 s each on one H100.", "a search for forms and paths with the learned potential PET-MAD-S 1.6, which only proposes structures (97 atoms): 635 s on 8 vCPUs (Intel Xeon).", "a stretch of the search for the lowest path, which is many r²SCAN relaxations and elastic bands, in our DFT code (97 atoms): 94 s on one H100."]}